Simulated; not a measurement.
{"formula": "Tl5Se2Br", "space_group": "I4/mcm", "property": "orbital make-up of the electronic states", "method": {"name": "r²SCAN+rVV10, with Löwdin's projections of the states", "program": "our DFT code", "known_error": "In our tests on 61 crystals, our DFT code and VASP agreed within 0.05 eV on a centre and 1 point on a share nine times in ten, but another choice of orbitals often changes a share by 10 to 60% of itself, and typically moves a centre by 0.1 eV, or by 0.3 for an early metal's d and 0.7 for a metal's p."}, "notes": ["Our DFT code projects the states on free atoms' orbitals, made orthogonal by Löwdin's method, and our own script averages over energy, so counts and shares are approximate.", "A shell's centre is the mean energy of the middle 80% of its filled states, over all its element's atoms, and its marks are the means around their 10% and 90% points. Its count includes its share of the bonds, so a formally empty shell has one too.", "Energies are from the valence-band top, and states are counted down to −17 eV. A shell may have gaps between its marks, so its centre is a mean and needn't be a level. Weight in a distant band can pull a mark far out, and the centre too.", "The shares of the highest filled and the lowest empty state are means over any states that are degenerate with them. Those within 0.3 eV can differ, since a flatter band nearby can outweigh that state.", "The rest of the states lies in shells that aren't named, such as most elements' outer s, or in no orbital, as between the atoms.", "These states are calculated without spin–orbit coupling, which would split Br 4p, Se 4p and Tl 6p, and could mix or swap the make-up of the band edges.", "The remaining notes are on the crystal's structure and ground state.", "The ground state's two gaps alone don't show whether spin–orbit coupling has inverted the bands.", "With spin–orbit coupling a gap in r²SCAN+rVV10 is usually too narrow, unless the bands are inverted, so it needn't be nearer the real one than the gap without."], "caution": "The crystal's structure or ground state is in some doubt; see the notes after the results.", "structure": {"cell": {"a": 8.618, "c": 12.935}, "sites": [["Tl", "4c", 0, 0, 0], ["Tl", "16l", 0.1472, 0.6472, 0.1461], ["Se", "8h", 0.3421, 0.8421, 0], ["Br", "4a", 0, 0, 0.25]], "relaxed_in": "r²SCAN+rVV10", "starting_structure": "a calculated one from the Materials Project"}, "values": {"filled_shells": {"Tl 6s": {"electrons_per_atom": 1.8, "centre_eV": -5.19, "lower_mark_eV": -7.0, "upper_mark_eV": -1.5}, "Tl 6p": {"electrons_per_atom": 1.1, "centre_eV": null, "lower_mark_eV": null, "upper_mark_eV": -1.4}, "Se 4p": {"electrons_per_atom": 4.5, "centre_eV": -2.28, "lower_mark_eV": -5.7, "upper_mark_eV": -1.0}, "Br 4p": {"electrons_per_atom": 5.3, "centre_eV": -3.29, "lower_mark_eV": -5.1, "upper_mark_eV": -2.2}}, "shares_within_0.3_eV_of_the_valence_band_top_percent": {"Se 4p": 56, "Tl 6s": 32, "Tl 6p": 10, "Br 4p": 1, "the rest": 1}, "shares_within_0.3_eV_of_the_conduction_band_bottom_percent": {"Tl 6p": 81, "Br 4p": 2, "Tl 6s": 1, "Se 4p": 1, "the rest": 14}, "shares_of_the_highest_filled_state_percent": {"Se 4p": 60, "Tl 6s": 34, "Tl 6p": 5}, "shares_of_the_lowest_empty_state_percent": {"Tl 6p": 85, "the rest": 15}}, "ground_state": {"method": "r²SCAN+rVV10", "program": "our DFT code", "energy_above_hull_meV_per_atom": 0, "magnetic_order": "none"}, "notes_on_the_results": {"notes": ["Part of Tl 6p lies far down, among the s bands, which pull its lower mark down to −12.7 eV, and can pull its centre too, which comes out at −4.57 eV, so neither is given as a value.", "The remaining notes are on the crystal's structure and ground state.", "In r²SCAN+rVV10, a gap as narrow as this crystal's is often half the real one, or less."]}, "run_times": {"this_property": ["Our DFT code, r²SCAN+rVV10 single point with density of states (16 atoms, 5×5×5 k-mesh, 9×9×9 k-mesh for the density of states): 36 s on 16 vCPUs (AMD EPYC)."]}}